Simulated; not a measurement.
{"formula": "Cu2CdGeSe2S2", "space_group": "Fmm2", "property": "point defect", "of": {"defect": "Cu vacancy"}, "method": {"name": "HSE06 supercell at one k-point, with the atoms held where r²SCAN left them after a search in PBEsol, and corrected for its size", "program": "VASP 6.6.1, with our DFT code for the band gap and the permittivities, and pydefect 0.10.1 for the correction"}, "notes": ["A shallow level's depth isn't the hybrid's own, since the model takes its mass and permittivity from the study in r²SCAN.", "The remaining notes are on the crystal's structure and ground state.", "r²SCAN puts Cu's and Ag's filled d levels too high, so such a compound's gap is typically 0.6 to 1.1 eV too narrow, and can close."], "caution": "Some of these results are doubtful; see the notes after them.", "structure": {"cell": {"a": 7.944, "b": 7.976, "c": 10.792}, "sites": [["Cu", "8b", 0.25, 0.25, 0], ["Cd", "4a", 0, 0, 0.228], ["Ge", "4a", 0, 0, 0.7329], ["Se", "8c", 0, 0.2324, 0.8714], ["S", "8d", 0.2248, 0, 0.6024]], "relaxed_in": "r²SCAN", "starting_structure": "a calculated one from the Open Quantum Materials Database"}, "values": {"host_band_gap_eV": 1.22, "stable_charges": [0, -1], "transition_levels": [{"charges": "0/-1", "above_valence_band_eV": 0.05, "below_conduction_band_eV": 1.17, "kind": "shallow acceptor"}]}, "ground_state": {"method": "r²SCAN", "program": "our DFT code", "energy_above_hull_meV_per_atom": 16, "magnetic_order": "none"}, "notes_on_the_results": {"notes": ["Charges from +1 to −1 were calculated, in a supercell of 48 atoms whose images lie 10.4 Å apart. There, at one mean-value k-point, away from Γ, VASP relaxed six defect structures with PBEsol, and then, with r²SCAN, the best at each charge that the defect held. A relaxation stops, often at its first step in the second functional, once it is predicted to gain under 4 meV more in the first or 8 meV in the second, and that gain is counted. One that runs out of steps may have up to 50 meV left. The size correction (after Kumagai and Oba) uses a static permittivity of 11.3 to 11.8 by axis, from our DFT code's perturbation theory with r²SCAN. That functional gives this crystal a direct gap of only 0.48 eV, so the permittivity is a rough one, from a coarse k-mesh that avoids the points of high symmetry.", "VASP then ran HSE06 on two of the defect's structures and on the perfect cell, with the atoms held. Those are the states that were stable in r²SCAN or might become so, and the hybrid hasn't tested any other charge. The valence-band top is the perfect cell's highest level, moved by r²SCAN's step from its k-point to the true top, and the gap of 1.2 eV is HSE06's by our DFT code.", "As the Fermi level rises through the gap, the defect's charge goes from 0 to −1. (0/−1) is shallow: no deeper state of its hole was found, and a hydrogen-like model with a calculated band mass of 0.51 free-electron masses binds it by roughly 0.052 eV. No positive state was found to be stable in the gap.", "Counting from the valence-band top, the study from r²SCAN's energies, in the same gap, has (0/−1) shallow, about 0.052 eV from the valence-band top by a hydrogen-like model.", "At a charge of −1, its 2 nearest S (at first 2.29 Å away) move by under 0.05 Å on average, and its 2 nearest Se (at first 2.43 Å away) move about 0.15 Å inwards.", "In HSE06 some of the charge is in a band at a charge of 0, so that state is left out.", "These further numbers aren't settled. A state at a charge of 0 isn't counted, since some of the charge is in a band. If it is counted, then by HSE06's own states, at 0 and −1, (0/−1) lies 0.10 eV above the valence-band top. The energy of so spread a hole depends on the cell. At its one k-point, the perfect crystal's highest filled level lies 0.14 eV below the valence-band top, and the hole gains up to 0.13 eV by exchange with itself."], "on_the_method": {"known_error": "This sort of defect wasn't checked systematically, but donors' levels deeper than 0.1 eV were 0.3 eV from measured ones on average, and anion vacancies' 0.5 eV."}}, "run_times": {"this_property": ["Our DFT code, r²SCAN single point (8 atoms, 4×4×4 k-mesh): 10 s on 4 vCPUs (Intel Xeon).", "Our DFT code, HSE06 single point with band energies (8 atoms, 5×5×5 k-mesh, bands at 2 k-points): 1.7 min on 16 vCPUs (Intel Xeon).", "Our DFT code, r²SCAN single point with band energies (8 atoms, 5×5×5 k-mesh, bands at 4 k-points): 13 s on 4 vCPUs (Intel Xeon).", "Our DFT code, r²SCAN DFPT permittivity and Born charges with their ground state (8 atoms, 4×4×4 k-mesh): 14 min on 4 vCPUs (Intel Xeon).", "Our DFT code, r²SCAN DFPT Γ-point phonons with their ground state (8 atoms, 4×4×4 k-mesh): 67 s on 16 vCPUs (Intel Xeon).", "pydefect, finite-size charge corrections, 6 runs: 2 to 3 s each on 4 vCPUs, summing to 13 s.", "Its runs, timed or not, include those on the perfect crystal, and the semilocal search for the defect's structures."]}}